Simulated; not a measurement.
{"formula": "C13H16BF2NO3", "space_group": "P1", "property": "band gap", "method": {"name": "HSE06, without phonons or spin–orbit coupling, but for the values that name the coupling", "program": "dft", "known_error": ""}, "notes": ["Coordinates of k are in the reciprocal axes of the conventional cell."], "caution": "The crystal's structure or ground state is in some doubt; see the notes after the results.", "structure": {"cell": {"a": 7.844, "b": 9.287, "c": 9.241, "alpha": 96.43, "beta": 96.99, "gamma": 96}, "sites": [["C", "1a", 0, 0, 0], ["C", "1a", 0.007, 0.0797, 0.8827], ["C", "1a", 0.0238, 0.6247, 0.2393], ["C", "1a", 0.0519, 0.5366, 0.7674], ["C", "1a", 0.065, 0.0436, 0.1474], ["C", "1a", 0.0862, 0.2279, 0.8796], ["C", "1a", 0.0796, 0.6599, 0.6732], ["C", "1a", 0.0961, 0.396, 0.6835], ["C", "1a", 0.1584, 0.1742, 0.2123], ["C", "1a", 0.1851, 0.3188, 0.9985], ["C", "1a", 0.2134, 0.2943, 0.1438], ["C", "1a", 0.2872, 0.4081, 0.6647], ["C", "1a", 0.3901, 0.8965, 0.4369], ["C", "1a", 0.4861, 0.3532, 0.5022], ["C", "1a", 0.5141, 0.7803, 0.4397], ["C", "1a", 0.5101, 0.0471, 0.8966], ["C", "1a", 0.5271, 0.9469, -0.0044], ["C", "1a", 0.5638, 0.1968, 0.9197], ["C", "1a", 0.593, 0.7706, 0.5971], ["C", "1a", 0.6042, 0.9705, 0.1489], ["C", "1a", 0.6595, 0.8151, 0.3468], ["C", "1a", 0.6426, 0.2835, 0.0466], ["C", "1a", 0.675, 0.1042, 0.2306], ["C", "1a", 0.6918, 0.2406, 0.1842], ["C", "1a", 0.7727, 0.6913, 0.3297], ["C", "1a", 0.867, 0.5167, 0.8015], ["H", "1a", -0.0085, 0.6374, 0.57], ["H", "1a", 0.0216, 0.3821, 0.5736], ["H", "1a", 0.0656, 0.57, 0.3336], ["H", "1a", 0.0366, 0.964, 0.2213], ["H", "1a", 0.0542, 0.7633, 0.73], ["H", "1a", 0.1344, 0.6793, 0.1991], ["H", "1a", 0.1414, 0.565, 0.8693], ["H", "1a", 0.1923, 0.1841, 0.3305], ["H", "1a", 0.2123, 0.6742, 0.6476], ["H", "1a", 0.2487, 0.4203, 0.9738], ["H", "1a", 0.2919, 0.3841, 0.2153], ["H", "1a", 0.2854, 0.8709, 0.5012], ["H", "1a", 0.3312, 0.9053, 0.3255], ["H", "1a", 0.4434, 0.6746, 0.3909], ["H", "1a", 0.458, 1.0035, 0.4844], ["H", "1a", 0.4485, 0.0006, 0.7874], ["H", "1a", 0.4793, 0.2949, 0.3927], ["H", "1a", 0.4942, 0.7358, 0.6636], ["H", "1a", 0.5529, 0.2947, 0.5829], ["H", "1a", 0.5516, 0.463, 0.5066], ["H", "1a", 0.5378, 0.2545, 0.8253], ["H", "1a", 0.6576, 0.877, 0.6488], ["H", "1a", 0.6882, 0.6933, 0.6021], ["H", "1a", 0.665, 0.3994, 0.0392], ["H", "1a", 0.7241, 0.101, 0.3449], ["H", "1a", 0.745, 0.9111, 0.4024], ["H", "1a", 0.7512, 0.3288, 0.2681], ["H", "1a", 0.7762, 0.4827, 0.7011], ["H", "1a", 0.8309, 0.618, 0.8539], ["H", "1a", 0.8482, 0.434, 0.875], ["H", "1a", 0.93, 0.8912, 0.9717], ["H", "1a", 0.9485, 0.5455, 0.1529], ["B", "1a", 0.5175, 0.7181, 0.0728], ["B", "1a", 0.9452, 0.1269, 0.6427], ["O", "1a", 0.3087, 0.359, 0.5275], ["O", "1a", 0.4044, 0.452, 0.7622], ["O", "1a", 0.4707, 0.8084, 0.9537], ["O", "1a", 0.7348, 0.5674, 0.3533], ["O", "1a", 0.9198, 0.7374, 0.2813], ["O", "1a", 0.9332, 0.0204, 0.7511], ["N", "1a", 0.051, 0.2591, 0.7418], ["N", "1a", 0.5948, 0.8407, 0.1987], ["F", "1a", 0.0264, 0.0745, 0.5261], ["F", "1a", 0.373, 0.6343, 0.1042], ["F", "1a", 0.6414, 0.6299, 0.0359], ["F", "1a", 0.7804, 0.1571, 0.5888]], "relaxed_in": "r²SCAN+rVV10", "starting_structure": "a measured one from the Crystallography Open Database"}, "values": {"band_gap_eV": 3.18, "gap_type": "direct", "valence_top_at": "zone-boundary point k = (0, 0, 0.5)", "conduction_bottom_at": "zone-boundary point k = (0, 0, 0.5)", "least_direct_gap_eV": 3.18, "band_gap_with_spin_orbit_eV": 3.18}, "ground_state": {"method": "r²SCAN+rVV10", "program": "dft", "energy_above_hull_meV_per_atom": 187, "band_gap_eV": 2.52, "magnetic_order": "none"}, "notes_on_the_results": {"notes": ["The conduction bands are as low at Γ, to within 0.01 eV.", "Spin–orbit coupling doesn't change the gap in r²SCAN on this structure, and so is taken not to change HSE06's.", "The remaining notes are on the crystal's structure and ground state.", "The crystal's relaxation moved far from the starting structure.", "Its volume ends 7% smaller than in the measured structure from which it began. The calculation leaves out thermal and zero-point expansion."]}, "run_times": {"this_property": ["HSE06 single point with band energies (72 atoms, 18 k-points, bands at 6 k-points): 2.1 min on 32 vCPUs (Intel Xeon).", "r²SCAN single point, 2 runs (72 atoms): 17 s (18 k-points) and 55 s (60 k-points) on 16 vCPUs (Intel Xeon).", "r²SCAN single point with band energies, 2 runs (72 atoms, 18 k-points): 64 s (bands at 32 k-points) and 2.5 min (bands at 94 k-points) on 16 vCPUs (Intel Xeon).", "r²SCAN+SOC single point with band energies (72 atoms, 18 k-points, with a search for the band edges over many further k-points): 5.1 min on 16 vCPUs (Intel Xeon).", "Together these used 3.8 vCPU-hours.", "Of these, the runs added for a study of the band edges with spin–orbit coupling (methods run: r²SCAN, r²SCAN+SOC) used 2.6 vCPU-hours.", "A calculation may also rest on runs that weren't added for it."]}}